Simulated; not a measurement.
{"material": "amorphous Al₅₂Hf₄₈ oxynitride with 44% N", "family": "amorphous high-κ oxides", "design": {"base": "Al", "second": "Hf", "second_percent": 48, "third": null, "third_percent": 0, "fourth": null, "fourth_percent": 0, "nitrogen": 44}, "nominal_atomic_percent": {"Al": 21.43, "Hf": 19.78, "N": 25.86, "O": 32.92}, "method": "One cell of this glass, which learned potentials quenched from the melt and DFT then relaxed. One cell's values scatter about the glass's. Springs kept the hot anions from pairing. So fast a quench leaves more disorder than a real glass has, and the composition may really crystallise or unmix. VASP then calculated the cells in r²SCAN+rVV10 at one k-point, without spin. A cell counts as relaxed if no force is over 0.15 eV/Å. A learned potential proposes how the ions follow a strain or a field, and directions in which it slides are pinned. That can leave one cell's modulus a fifth too high. The moduli are Voigt's averages, an upper bound. Neighbours are counted within 1.32 times the cation's usual distance to its three nearest anions, and their means are over the cations. The mean bond length averages each kind of bond's median. The formation energy is from the elements' crystals and molecules, whose runs had their own cutoff and k-meshes, with no correction. The electrons' responses are plain r²SCAN's. The spectrum is of independent electrons on a finer mesh, with the empty bands raised by HSE06's shift. Tauc's line is fitted where α is 30,000 to 200,000 per cm, and no gap is given where it ends well below the cells' lowest transitions. The index is at 633 nm, from ε∞ in a finite field, with that spectrum's dispersion.", "check_against_measurements": {"summary": "Against measurements on dense films and bulk glasses of oxides and oxynitrides, this method's mean error, and its root-mean-square error in a change, were: density 1% low and 5% (45 cases); Young's modulus 18% low and 21% (29 cases); index 1% high and 3% (34 cases); dielectric constant κ 3% low and 37% (76 cases); Tauc gap 13% low and 23% (31 cases, and 1 with no value). Over amorphous materials of all sorts, they were 1% high and 2% for 50 bond lengths, and 1% high and 13% for 53 coordination numbers. No formation energy or thermal conductivity was compared.", "properties": {"density": {"bar": "met", "least_change_taken_as_resolved": "12%"}, "Young's modulus": {"bar": "missed, with an error in a change of 21% (23% among films), against a bar of 11% and 64% for predicting no change", "least_change_taken_as_resolved": "26%"}, "refractive index": {"bar": "missed, with an error in a change of 4.1% among films, against a bar of 3.5% and 19% for predicting no change", "least_change_taken_as_resolved": "7%"}, "dielectric constant κ": {"bar": "missed, with an error in a change of 37% (45% among films), against a bar of 15% and 90% for predicting no change", "least_change_taken_as_resolved": "57%"}, "Tauc gap": {"bar": "missed, with an error in a change of 23%, against a bar of 9% and 39% for predicting no change", "least_change_taken_as_resolved": "26%"}, "mean bond length": {"bar": "missed, with an error in a change of 2.7% among films, against a bar of 2% and 22% for predicting no change", "least_change_taken_as_resolved": "4%"}, "mean coordination number": {"bar": "missed, with an error in a change of 13% (15% among films), against a bar of 10% and 69% for predicting no change", "least_change_taken_as_resolved": "17%"}}}, "atoms_in_the_cell": {"Al": 21, "Hf": 19, "N": 25, "O": 32}, "density_g_per_cm3": 6.867, "youngs_modulus_gpa": 182.717, "mean_coordination": 5.05, "mean_bond_length_angstrom": 2.014, "formation_energy_ev_per_atom": -2.579, "static_dielectric_constant": 14.913, "refractive_index": 2.165, "tauc_gap_ev": 3.348, "bulk_modulus_gpa": 159.357, "shear_modulus_gpa": 69.798, "electronic_dielectric_constant": 4.477, "hse06_gap_between_levels_at_gamma_ev": 3.483, "failures": [], "structure_from_the_learned_potential": {"cubic_cell_side_angstrom": 10.529, "positions_angstrom": {"Al": [[8.68, 8.313, 0.792], [5.82, 2.436, 7.787], [2.582, 4.349, 6.074], [8.29, 5.583, 3.819], [6.604, 5.9, 10.474], [3.987, 10.479, 1.765], [9.361, 7.694, 8.15], [0.054, 6.026, 1.603], [0.58, 4.459, 3.655], [9.155, 2.269, 7.767], [5.3, 4.569, 2.702], [8.189, 0.452, 0.573], [9.962, 4.27, 6.34], [4.322, 1.881, 4.268], [7.945, 10.437, 7.968], [6.789, 5.623, 7.344], [4.336, 4.641, 9.9], [9.602, 8.543, 3.69], [9.19, 5.125, 9.28], [6.574, 3.329, 0.142], [0.403, 0.466, 9.583]], "Hf": [[6.331, 7.89, 2.608], [1.298, 4.123, 9.397], [3.035, 6.739, 2.329], [4.161, 6.966, 7.928], [2.118, 9.616, 4.646], [1.524, 6.987, 5.898], [2.364, 3.06, 1.919], [6.862, 0.271, 3.493], [9.47, 2.713, 1.7], [0.929, 9.554, 1.489], [7.334, 8.422, 5.647], [1.335, 7.384, 9.649], [5.787, 9.123, 10.298], [7.457, 3.159, 5.142], [4.632, 9.913, 6.813], [2.488, 1.581, 6.79], [3.708, 1.636, 9.757], [9.993, 1.068, 4.586], [4.45, 7.211, 4.99]], "N": [[9.329, 2.524, 5.935], [1.693, 5.167, 2.326], [2.882, 5.925, 9.29], [8.041, 7.381, 3.883], [0.892, 4.908, 5.414], [0.125, 5.761, 10.239], [3.44, 5.878, 6.219], [10.097, 7.898, 1.947], [7.564, 9.735, 1.862], [10.064, 0.512, 0.753], [4.312, 1.2, 7.762], [7.04, 7.483, 0.567], [4.734, 8.746, 8.681], [5.828, 9.02, 4.339], [3.095, 8.458, 6.426], [7.741, 2.184, 0.828], [3.535, 0.408, 5.252], [9.958, 3.874, 8.203], [4.025, 3.27, 2.98], [6.021, 7.028, 6.462], [4.955, 6.361, 3.154], [5.27, 3.047, 9.4], [2.546, 7.54, 4.042], [9.538, 4.823, 2.679], [5.502, 4.776, 0.876]], "O": [[2.99, 3.537, 10.503], [9.57, 8.198, 9.786], [5.03, 0.797, 2.892], [6.613, 10.085, 6.772], [0.644, 2.605, 3.305], [0.952, 0.52, 5.858], [4.887, 0.359, 0.198], [8.65, 8.917, 7.222], [8.572, 10.028, 4.641], [8.53, 5.054, 5.553], [1.747, 1.461, 8.896], [3.293, 2.904, 5.46], [8.339, 6.216, 8.121], [1.309, 9.496, 9.887], [6.874, 4.423, 3.637], [0.156, 8.134, 5.058], [7.473, 10.135, 9.661], [4.701, 8.738, 1.517], [2.596, 9.856, 2.68], [6.034, 1.826, 4.963], [2.056, 7.786, 0.962], [6.443, 3.915, 6.841], [5.681, 5.771, 8.877], [2.717, 1.194, 1.088], [7.455, 1.73, 7.865], [7.808, 4.631, 10.188], [9.652, 0.691, 8.359], [0.26, 10.073, 3.419], [8.398, 1.9, 3.495], [0.455, 3.163, 0.475], [2.196, 3.563, 7.604], [0.487, 7.191, 7.716]]}}, "structure_relaxed_by_dft": {"cubic_cell_side_angstrom": 10.524, "positions_angstrom": {"Al": [[8.68, 8.327, 0.789], [5.824, 2.436, 7.782], [2.604, 4.351, 6.074], [8.291, 5.589, 3.812], [6.602, 5.894, 10.473], [3.981, 10.459, 1.755], [9.354, 7.676, 8.162], [0.073, 6.04, 1.591], [0.593, 4.46, 3.643], [9.153, 2.26, 7.765], [5.288, 4.566, 2.705], [8.176, 0.457, 0.586], [9.972, 4.259, 6.338], [4.314, 1.877, 4.263], [7.949, 10.43, 7.967], [6.779, 5.613, 7.356], [4.324, 4.649, 9.905], [9.585, 8.553, 3.688], [9.191, 5.107, 9.284], [6.558, 3.328, 0.149], [0.401, 0.468, 9.572]], "Hf": [[6.333, 7.876, 2.596], [1.308, 4.126, 9.396], [3.042, 6.768, 2.32], [4.176, 6.968, 7.93], [2.1, 9.621, 4.642], [1.512, 6.985, 5.903], [2.348, 3.041, 1.907], [6.847, 0.275, 3.511], [9.446, 2.759, 1.711], [0.922, 9.555, 1.489], [7.36, 8.399, 5.652], [1.334, 7.399, 9.627], [5.785, 9.129, 10.287], [7.468, 3.168, 5.118], [4.649, 9.924, 6.774], [2.482, 1.59, 6.787], [3.706, 1.632, 9.748], [9.994, 1.076, 4.571], [4.458, 7.195, 4.992]], "N": [[9.324, 2.519, 5.938], [1.704, 5.175, 2.309], [2.896, 5.927, 9.305], [8.028, 7.385, 3.869], [0.912, 4.893, 5.408], [0.129, 5.763, 10.224], [3.453, 5.883, 6.236], [10.075, 7.903, 1.957], [7.54, 9.731, 1.861], [10.05, 0.511, 0.744], [4.318, 1.21, 7.748], [7.042, 7.484, 0.567], [4.743, 8.77, 8.654], [5.823, 9.011, 4.355], [3.065, 8.464, 6.449], [7.718, 2.181, 0.854], [3.525, 0.408, 5.243], [9.97, 3.864, 8.203], [4.017, 3.256, 2.96], [6.031, 7.02, 6.464], [4.957, 6.366, 3.168], [5.254, 3.052, 9.392], [2.549, 7.542, 4.043], [9.54, 4.823, 2.666], [5.492, 4.781, 0.881]], "O": [[2.993, 3.526, 10.503], [9.587, 8.188, 9.791], [5.012, 0.773, 2.897], [6.632, 10.09, 6.754], [0.629, 2.592, 3.293], [0.956, 0.538, 5.838], [4.889, 0.361, 0.206], [8.642, 8.9, 7.238], [8.571, 10.016, 4.624], [8.549, 5.035, 5.527], [1.75, 1.465, 8.885], [3.293, 2.898, 5.453], [8.336, 6.196, 8.124], [1.318, 9.502, 9.869], [6.871, 4.434, 3.621], [0.131, 8.109, 5.054], [7.476, 10.123, 9.664], [4.666, 8.701, 1.502], [2.596, 9.838, 2.676], [6.028, 1.833, 4.953], [1.985, 7.767, 0.966], [6.449, 3.912, 6.841], [5.68, 5.771, 8.884], [2.697, 1.17, 1.084], [7.453, 1.722, 7.887], [7.812, 4.62, 10.204], [9.653, 0.674, 8.342], [0.259, 10.064, 3.417], [8.39, 1.912, 3.504], [0.46, 3.17, 0.488], [2.201, 3.565, 7.599], [0.481, 7.173, 7.71]]}}, "run_times": ["melt and quench on the learned potential PET-MAD-S 1.6 (with VASP's single points, to correct its pressure), 6 runs (97 to 102 atoms): 6,991 to 7,451 s each on 4 vCPUs (AMD EPYC).", "r²SCAN+rVV10 relaxation in VASP, 6 runs (97 to 102 atoms): 230 to 717 s each on 16 vCPUs (AMD EPYC, Intel Xeon).", "r²SCAN response to a field in VASP, 4 runs (97 to 102 atoms): 1,043 to 2,959 s each on 16 vCPUs (AMD EPYC).", "r²SCAN+rVV10 force constants in VASP, 4 runs (97 to 102 atoms): 473 to 1,341 s each on 16 vCPUs (AMD EPYC, Intel Xeon).", "r²SCAN+rVV10 elastic constants in VASP, 6 runs (97 to 102 atoms): 866 to 1,404 s each on 16 vCPUs (AMD EPYC).", "HSE06 levels in VASP, 4 runs (97 to 102 atoms): 137 to 273 s each on 16 vCPUs (AMD EPYC).", "r²SCAN optical spectrum in VASP, 4 runs (97 to 102 atoms): 543 to 870 s each on 16 vCPUs (AMD EPYC)."]}